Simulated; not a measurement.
{"material": "amorphous Ta₆₅N₃₅", "nominal_atomic_percent": {"N": 35, "Ta": 65}, "how_its_cells_were_made": "The learned potential PET-MAD-S 1.6 cooled 6 melts of about 100 atoms (starting temperature 4300 to 4500 K) at 97 to 300 K/ps, with its pressure corrected to DFT's, to 45% of their starting temperature, and then to 300 K in a few ps. VASP, in r²SCAN at one k-point, without spin, then relaxed each glass's atoms and volume at 0 K. Springs keep nitrogen atoms from pairing while a cell is hot, so a real melt might lose that nitrogen as gas. So fast a quench leaves more disorder than a real glass has, and the composition may really crystallise or unmix.", "cells": 6, "density": {"method": "The volume that VASP's r²SCAN gave after the learned potential's quench.", "known_error": "Against 31 measured amorphous metals it was 3% high on average, and its root-mean-square error in a change was 9%.", "g_per_cm3": 14.6}, "resistivity": {"method": "Calculated by the Kubo–Greenwood formula, in r²SCAN without spin, by our plane-wave PAW DFT code, at 500 eV on a shifted 3×3×3 mesh. The formula's delta function is broadened to a half-width of 0.1 eV at 1/e of its height. The cells' conductivities are averaged over the axes and then over the cells. The structure is VASP's relaxed one, with no thermal motion, so the temperature enters only by the Fermi function. Spin–orbit coupling, localisation beyond the cell, and a real sample's impurities, voids and surfaces are left out.", "known_error": "It narrowly missed our bar on 93 measured amorphous metals with under 40% of Mn, Fe and Co. It was about 10% low on average, and the root-mean-square error of the logarithm was 26% (32% among films), against 53% for one constant. By a split made afterwards, the 71 that are based on transition metals give 21% against 28%, with 83% of clearly different pairs in the right order, where our bar is 85%. All ten that measure over 300 µΩ cm came out at 0.4 to 0.7 of that. Only one of the 93 held nitrogen, and none was a boride or phosphide of an early transition metal.", "numerical_tests": "In tests on other cells, a 4×4×4 mesh moved seven resistivities by −2 to +7%. In PBEsol, 200 atoms moved three glasses' by about 1%, and raised a better conductor's by 19%. Our own sum on VASP's matrix elements agreed within 3% in three cells, in r²SCAN and PBEsol.", "cautions": ["Some of these results are doubtful; see the notes after them."], "at_300_k_microohm_cm": 233.0, "its_standard_error_over_the_cells": 9.0, "by_cell_microohm_cm": {"1": 255.0, "2": 224.0, "3": 230.0, "4": 199.0, "5": 250.0, "6": 250.0}, "at_other_broadenings_microohm_cm": {"0.05 eV": 249.0, "0.2 eV": 225.0, "0.4 eV": 213.0}, "notes_on_the_results": {"cautions": ["In cell 6, Bragg reflections are stronger than in most of our glasses, and such partial order can lower the resistivity.", "In cells 1, 3 and 6, the program found no broadening at which the conductivity is level at 300 K.", "The ten checked alloys that were calculated at over 200 µΩ cm came out at 0.5 to 1.4 of their measured values, and mostly too low."]}}, "thermal_conductivity": {"method": "The electrons' part is from the same Kubo–Greenwood sums, in r²SCAN without spin, by our plane-wave PAW DFT code. The vibrations' part is by the harmonic theory of Allen and Feldman, in r²SCAN without spin, by our plane-wave PAW DFT code. That relaxed the atoms of cells 1 and 2 again, and found the force constants by perturbation theory, at 500 eV and Γ with the levels smeared by 0.2 eV. They were interpolated to 4×4×4 wavevectors, and the theory's delta function was given a standard deviation of 0.57 meV. The structure is frozen at every temperature. Anharmonicity and the long free paths of sound waves are left out.", "known_error": "It failed our check on 17 totals from laboratories, with a root-mean-square error of the logarithm of 44%, against 42% for a guess from one resistivity for all. Without one paper's three Fe–Sn films, whose values are indirect, those are 27 and 39%. By a split made afterwards, the seven non-magnetic ones, all bulk glasses of Zr or Pd, give 9 and 15%, but are too few to judge by. The electrons' part has the resistivity's error. In five non-magnetic glasses the vibrations' part was 0.4 to 0.8 of what the measured total leaves after the Wiedemann–Franz law. Only room temperature was compared.", "total_at_300_k_w_per_m_k": 3.64, "electrons_part_at_300_k_w_per_m_k": 3.13, "their_lorenz_number_v2_per_k2": 2.43e-08, "vibrations_part_at_300_k_w_per_m_k": 0.51, "total_by_temperature_w_per_m_k": {"100 K": 1.46, "150 K": 2.04, "200 K": 2.59, "250 K": 3.12, "300 K": 3.64, "400 K": 4.67, "500 K": 5.71, "600 K": 6.79}}, "thermopower": {"method": "The same Kubo–Greenwood sums, in r²SCAN without spin, by our plane-wave PAW DFT code.", "known_error": "It isn't converged in the mesh or the broadening, and halving or doubling that flipped its sign in about a third of 270 alloys. In three papers' nine glasses, eight of them based on Ca or Ga, its sign was right, and its root-mean-square error was 4 µV/K, against 6 for guessing zero. It didn't follow their changes with composition.", "at_300_k_microvolt_per_k": -4.4, "its_standard_error_over_the_cells": 3.0, "at_other_broadenings_microvolt_per_k": {"0.05 eV": -5.0, "0.2 eV": -2.2}}, "density_of_states": {"method": "Our sums over the same levels, in r²SCAN without spin, by our plane-wave PAW DFT code, each broadened by exp(−x²/s²) with s = 0.15 eV, and counting both spins.", "known_error": "It wasn't checked against measurements. A measured Sommerfeld coefficient is larger than the bare one, by the electrons' coupling to vibrations and spins.", "at_the_fermi_level_per_ev_and_atom": 0.41, "bare_sommerfeld_coefficient_mj_per_k2_and_mole_of_atoms": 0.97, "by_depth_below_the_fermi_level_per_ev_and_atom": {"0.5 eV": 0.49, "1 eV": 0.58, "1.5 eV": 0.64, "2 eV": 0.68, "2.5 eV": 0.64, "3 eV": 0.57, "3.5 eV": 0.36, "4 eV": 0.28, "4.5 eV": 0.32, "5 eV": 0.44, "5.5 eV": 0.59, "6 eV": 0.7, "6.5 eV": 0.64, "7 eV": 0.55, "7.5 eV": 0.51, "8 eV": 0.35}}, "thermodynamics": {"method": "Our harmonic sums over the modes of cells 1 and 2, in r²SCAN without spin, by our plane-wave PAW DFT code, at constant volume and with no part for electrons or spins.", "known_error": "They weren't checked against measurements. They leave out anharmonicity, expansion, the glass transition and the configurational entropy.", "heat_capacity_j_per_g_k": {"100 K": 0.101, "150 K": 0.129, "200 K": 0.148, "250 K": 0.161, "300 K": 0.171, "400 K": 0.183, "500 K": 0.19, "600 K": 0.193}, "vibrational_entropy_at_300_k_j_per_k_and_mole_of_atoms": 27.9, "zero_point_energy_mev_per_atom": 50.1}, "notes_on_the_results": {"remarks": ["2 of the 6 melts showed Bragg peaks at first, and ended amorphous only when cooled again, faster."]}, "run_times": ["r²SCAN ground state and Kubo–Greenwood sums in our DFT code, 6 runs (100 atoms): 168 to 255 s each on 16 vCPUs (AMD EPYC).", "r²SCAN relaxation, perturbation theory and Allen–Feldman sums in our DFT code, 2 runs (100 atoms): 536 to 577 s each on 16 vCPUs (AMD EPYC)."]}